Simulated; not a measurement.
{"formula": "Ba3AgSi2O8", "space_group": "C2/m", "property": "altermagnetism and spin splitting", "method": {"name": "r²SCAN", "program": "dft", "known_error": "Its classing of a given order agreed with a second analysis for all 137 antiferromagnets in our tests, so it is as sure as the calculated order and structure."}, "notes": ["These values belong to the calculated collinear order, which may well not be the real one, and another order would have others.", "In the calculated order, spins are opposed in all of the Ag–Ag pairs at 5.69 Å and in none at 5.83 Å. The real crystal's pattern can be another.", "The remaining notes are on the crystal's structure and ground state.", "r²SCAN can choose the wrong magnetic order, or give one to a crystal that really has none."], "caution": "The crystal's structure or ground state is in some doubt; see the notes after the results.", "structure": {"cell": {"a": 9.765, "b": 5.83, "c": 7.423, "beta": 93.25}, "sites": [["Ag", "2a", 0, 0, 0], ["Ba", "2c", 0, 0, 0.5], ["Ba", "4i", 0.3389, 0, 0.8323], ["Si", "4i", 0.3257, 0, 0.2794], ["O", "4i", 0.162, 0, 0.205], ["O", "4i", 0.3289, 0, 0.4956], ["O", "8j", 0.1015, 0.2727, 0.803]], "relaxed_in": "r²SCAN", "starting_structure": "a calculated one from the Alexandria database"}, "values": {"is_altermagnet": false, "largest_spin_moment_within_a_sphere_μB": 0.43}, "ground_state": {"method": "r²SCAN", "program": "dft", "energy_above_hull_meV_per_atom": 65, "magnetic_order": "antiferromagnetic"}, "notes_on_the_results": {"notes": ["It isn't an altermagnet, since a translation takes one spin's atoms to the other's, which makes the two spins' bands the same at every k-point. None of the orders that were searched is one.", "The remaining notes are on the crystal's structure and ground state.", "The crystal's relaxation began in space group P-3m1 with 14 atoms in the primitive cell, and didn't keep that symmetry.", "Without a U, the gap in r²SCAN of a compound with moments on an open d shell can be several times too narrow."]}}